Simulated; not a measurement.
{"material": "amorphous Ge₃₃Se₅₇Te₁₀", "family": "infrared chalcogenide glasses", "design": {"base": "Se", "second": "Te", "second_percent": 10, "third": "Ge", "third_percent": 33, "fourth": null, "fourth_percent": 0}, "nominal_atomic_percent": {"Ge": 33.0, "Se": 57.0, "Te": 10.0}, "method": "A learned potential (a NEP) cooled 6 melts of about 100 atoms (starting temperature 1200 K) at 0.7 K/ps, under 0.3 GPa, and another, PET-MAD, annealed them. r²SCAN+rVV10 then relaxed each glass's atoms and volume at 0 K. The melts were cooled under a load, which was chosen to bring six trial glasses near their measured densities. So fast a quench leaves more disorder than a real glass has, and the composition may really crystallise or unmix. VASP then calculated the cells in r²SCAN+rVV10 at one k-point, without spin. A cell counts as relaxed if no force is over 0.15 eV/Å. A learned potential proposes how the ions follow a strain or a field, and directions in which it slides are pinned. That can leave one cell's modulus a fifth too high. The moduli are Voigt's averages, an upper bound. Neighbours are counted within 0.4 Å of the sum of their covalent radii but not across four-membered rings, and their means are over the atoms. The mean bond length averages each kind of bond's median. The formation energy is from the elements' crystals and molecules, whose runs had their own cutoff and k-meshes, with no correction. The electrons' responses are plain r²SCAN's. The spectrum is of independent electrons on a finer mesh, with the empty bands raised by HSE06's shift. Tauc's line is fitted where α is 100,000 to 400,000 per cm. The index is at 1550 nm, from that spectrum alone. The index leaves out the defects' absorption, below the Tauc gap or under 0.25 eV in r²SCAN. A nearly gapless cell's index can be a fifth from the others'.", "check_against_measurements": {"summary": "Against measurements on chalcogenide films and glasses, this method's mean error, and its root-mean-square error in a change, were: density 3% low and 4% (32 cases, and 1 with no value); Young's modulus 14% low and 20% (32 cases); index 7% high and 11% (18 cases); dielectric constant κ 4% high and 24% (8 cases, and 2 with no value); Tauc gap 22% low and 29% (27 cases). Over amorphous materials of all sorts, they were 1% high and 2% for 50 bond lengths, and 1% high and 13% for 53 coordination numbers. Between like materials the Tauc gap did no better than predicting no change. There were too few cases to judge dielectric constant κ. No formation energy or thermal conductivity was compared.", "properties": {"density": {"bar": "met", "least_change_taken_as_resolved": "10%"}, "Young's modulus": {"bar": "missed, with an error in a change of 20%, against a bar of 13% and 44% for predicting no change", "least_change_taken_as_resolved": "22%"}, "refractive index": {"bar": "missed, with an error in a change of 11%, against a bar of 3.5% and 22% for predicting no change", "least_change_taken_as_resolved": "13%"}, "mean bond length": {"bar": "missed, with an error in a change of 2.7% among films, against a bar of 2% and 22% for predicting no change", "least_change_taken_as_resolved": "4%"}, "mean coordination number": {"bar": "missed, with an error in a change of 13% (15% among films), against a bar of 10% and 69% for predicting no change", "least_change_taken_as_resolved": "17%"}}, "failed": {"Tauc gap, between like materials": "an error in a change of 29%, against a bar of 9% and 24% for predicting no change"}}, "remarks": ["Tauc's line is fitted to the cells' mean r²SCAN spectrum of independent electrons, raised by that much, where α is 100,000 to 400,000 cm⁻¹."], "density_g_per_cm3": {"mean": 4.383, "standard_error": 0.041, "cells": 6}, "youngs_modulus_gpa": {"mean": 17.715, "standard_error": 0.828, "cells": 6}, "refractive_index": {"mean": 2.684, "standard_error": 0.034, "cells": 4}, "static_dielectric_constant": {"mean": 10.007, "standard_error": 0.357, "cells": 4}, "tauc_gap_ev": {"mean": 1.271, "standard_error": 0.052, "cells": 4}, "mean_coordination": {"mean": 2.65, "standard_error": 0.011, "cells": 6}, "mean_bond_length_angstrom": {"mean": 2.42, "standard_error": 0.002, "cells": 6}, "formation_energy_ev_per_atom": {"mean": -0.161, "standard_error": 0.002, "cells": 6}, "reuss_lower_bound_on_youngs_modulus_gpa": 14.987, "neighbours": {"Ge": {"Ge": {"number": 0.081, "median_distance_angstrom": 2.501}, "Se": {"number": 3.338, "median_distance_angstrom": 2.384}, "Te": {"number": 0.429, "median_distance_angstrom": 2.616}}, "Se": {"Ge": {"number": 1.933, "median_distance_angstrom": 2.384}, "Se": {"number": 0.029, "median_distance_angstrom": 2.353}, "Te": {"number": 0.082, "median_distance_angstrom": 2.572}}, "Te": {"Ge": {"number": 1.417, "median_distance_angstrom": 2.616}, "Se": {"number": 0.467, "median_distance_angstrom": 2.572}, "Te": {"number": 0.267, "median_distance_angstrom": 2.754}}}, "spectrum": {"note": "Near and below the gap it includes the defect states that so fast a quench leaves.", "photon_energy_ev": [0.3, 0.8, 1.3, 1.8, 2.3, 2.8, 3.3, 3.8, 4.3], "epsilon_2": [0.0, 0.0, 0.179, 1.549, 3.359, 5.017, 5.885, 5.953, 6.3]}, "notes_on_the_results": {"remarks": ["HSE06's highest filled and lowest empty levels at Γ, which may be a defect's, lie 1.56, 1.30, 1.06, 1.47 eV apart in the cells. It puts the six levels on each side of the gap 0.51 eV further apart, on average, than r²SCAN does.", "The cells' own indices are 2.615, 2.635, 2.756, 2.728, and those cells' mean density is 4.375 g/cm³."]}, "run_times": ["melt and quench on a learned NEP in LAMMPS, and an anneal on PET-MAD-S 1.6, 6 runs (100 atoms): 1,202 to 1,268 s each on 4 vCPUs (AMD EPYC).", "r²SCAN+rVV10 relaxation in VASP, 6 runs (100 atoms): 616 to 1,146 s each on 16 vCPUs (AMD EPYC, Intel Xeon).", "r²SCAN response to a field in VASP, 4 runs (100 atoms): 1,023 to 2,143 s each on 16 vCPUs (AMD EPYC, Intel Xeon).", "r²SCAN+rVV10 force constants in VASP, 4 runs (100 atoms): 356 to 589 s each on 16 vCPUs (AMD EPYC, Intel Xeon).", "r²SCAN+rVV10 elastic constants in VASP, 6 runs (100 atoms): 783 to 1,542 s each on 16 vCPUs (AMD EPYC).", "HSE06 levels in VASP, 4 runs (100 atoms): 169 to 218 s each on 16 vCPUs (AMD EPYC, Intel Xeon).", "r²SCAN optical spectrum in VASP, 4 runs (100 atoms): 468 to 1,032 s each on 16 vCPUs (AMD EPYC, Intel Xeon)."]}